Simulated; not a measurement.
{"formula": "YRu2B2", "space_group": "Fddd", "property": "electric field gradients and quadrupole couplings", "method": {"name": "r²SCAN", "program": "dft", "known_error": "In our tests on 74 crystals, 83 quadrupole couplings of various elements lay typically 10% from the measured ones, and within 25% four times in five, though small ones can be far off."}, "notes": ["The gradients are for atoms at rest. Vzz is the tensor's principal value of largest size. A coupling is the size of eQVzz/h, for the isotope's tabulated quadrupole moment Q (Stone, IAEA, INDC(NDS)-0833, 2021)."], "caution": "Some of these results are doubtful; see the notes after them.", "values": {"sites": {"Y": {"Vzz_1e21_V_per_m2": -5.54, "asymmetry": 0.42}, "Ru": {"Vzz_1e21_V_per_m2": 10.7, "asymmetry": 0.72, "isotope": "101Ru", "quadrupole_coupling_size_MHz": 119, "highest_NQR_line_MHz": 32.9}, "B": {"Vzz_1e21_V_per_m2": -1.22, "asymmetry": 0.59, "Vzz_axis": "at 17° to its shortest bond (to Ru)", "isotope": "11B", "quadrupole_coupling_size_MHz": 1.2, "highest_NQR_line_MHz": 0.633}}}, "structure": {"origin_choice": 2, "cell": {"a": 6.611, "b": 8.903, "c": 9.69}, "sites": [["Y", "8a", 0.125, 0.125, 0.125], ["Ru", "16g", 0.125, 0.125, 0.4865], ["B", "16f", 0.125, 0.4359, 0.125]], "relaxed_in": "r²SCAN", "starting_structure": "a calculated one, made by putting other elements into a structure from the Materials Project or the Crystallography Open Database and relaxing it with the learned potential PET-OMat"}, "ground_state": {"method": "r²SCAN", "program": "dft", "energy_above_hull_meV_per_atom": 0, "magnetic_order": "none"}, "notes_on_the_results": {"notes": ["By Löwdin's projections, B's p orbital along the axis of Vzz holds 0.91 electrons, and the two across it 0.82 each on average. These counts move charge from anions to cations, so they compare only between sites with like neighbours, and to about 0.03 electron. In our tests an imbalance of under 0.2 electron followed the gradient poorly.", "At Y and Ru, a coarser mesh of k-points may change the gradient by up to a quarter, or by 0.04 × 10²¹ V/m² where it is small.", "The remaining notes are on the crystal's structure and ground state.", "Learned potentials relaxed some other structures of this formula and put them higher, and DFT didn't calculate them, so one may still be lower."]}, "run_times": {"this_property": ["r²SCAN single point with electric field gradients, 2 runs (10 atoms): 10 s (1,372 k-points) and 19 s (2,835 k-points) on 16 vCPUs (AMD EPYC).", "r²SCAN single point (10 atoms, 9×9×9 k-mesh): 27 s on 4 vCPUs (AMD EPYC).", "Together these used 9.5 vCPU-minutes."]}}